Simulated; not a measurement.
{"formula": "Zr5NbRu6", "space_group": "Immm", "property": "optical response and colour of a metal", "method": {"name": "r²SCAN", "program": "dft", "known_error": "In our tests on 21 metals, its reflectance near 633 nm missed the measured one by 4 percentage points in the median, but by 19 to 28 in copper, TiN and AuAl₂, and in an earlier test by 38 in VN."}, "notes": ["The spectrum is that of independent particles, without local fields or spin–orbit coupling. The free electrons' damping isn't calculated, but taken as 0.1 eV. The transitions between bands are smeared by 0.1 eV, and their lifetimes, which would smooth peaks and dips, are left out.", "A reflectance is a flat surface's at normal incidence, and the colour is that of its mirror reflection in daylight. They and ε are means over polarisations. The film is free-standing and has that mean ε, and the sunlight is AM1.5G. The sphere is far smaller than the wavelength, and a value for a range is a mean over photon energy. The dip is the lowest clear local minimum from 390 to 750 nm, and its place is only rough.", "The lowest plasmon is taken as the first energy at which ε₁ rises through zero with an ε₂ under 2, or under 5 if that zero is sharp. The strongest peak of energy loss can lie far higher. Over 8 eV ε₁ often grazes zero, so the plasmon can be many eV wide, and another zero could have counted. Its energy hasn't been tested against measurement."], "values": {"unscreened_plasma_energy_of_free_electrons_eV": 4.45, "least_unscreened_plasma_energy_over_polarisations_eV": 4.33, "polarisation_of_plasmon_and_onset": "none, as they are those of the mean ε", "lowest_plasmon_eV": 11.69, "interband_onset_eV": null, "reflectance_percent": {"450 nm": 52, "550 nm": 51, "633 nm": 54, "650 nm": 54}, "permittivity_at_633_nm": {"ε1": 5.9, "ε2": 24}, "dip_in_reflectance": {"wavelength_nm": 530, "reflectance_percent": 51}, "interband_ε2": {"0.5 eV": 49, "0.75 eV": 41, "1 eV": 30, "1.25 eV": 26, "1.5 eV": 25, "2 eV": 24, "3 eV": 22, "5 eV": 15}, "colour_CIELAB": {"L*": 77, "a*": 1, "b*": 0, "C*": 1}, "sunlight_absorbed_by_an_opaque_piece_percent": 44, "daylight_through_a_10_nm_film_percent": 19, "width_of_hyperbolic_range_eV": 0.0, "absorption_of_a_small_sphere_in_water_um2_per_um3": {"400 to 700 nm": 9.5, "700 to 1350 nm": 4.6}, "mean_interband_ε2_from_800_to_2500_nm": 33}, "structure": {"cell": {"a": 4.584, "b": 6.481, "c": 13.75}, "sites": [["Zr", "2a", 0, 0, 0], ["Zr", "4i", 0, 0, 0.335], ["Zr", "4j", 0.5, 0, 0.1671], ["Nb", "2d", 0.5, 0, 0.5], ["Ru", "4h", 0, 0.2457, 0.5], ["Ru", "8l", 0, 0.2524, 0.1645]], "relaxed_in": "r²SCAN", "starting_structure": "a calculated one from the Alexandria database"}, "ground_state": {"method": "r²SCAN", "program": "dft", "energy_above_hull_meV_per_atom": 17, "magnetic_order": "none"}, "notes_on_the_results": {"notes": ["The free electrons' plasma energy is 4.45 eV (4.3 along a, 4.7 along b and 4.3 along c). The mean ε₁ first rises through zero at 1.05 eV, but with an ε₂ of 30 that is too damped to count as a plasmon. The lowest zero that is sharp, or has little loss, is the plasmon at 11.69 eV.", "The mean ε₂ of the transitions between bands is already over 1 at 0.3 eV, the lowest energy that is looked at, so no onset is given. A clear window, in which it stays under 1 just above the plasmon, is looked for only where the plasmon lies under 5 eV.", "The absorption of a small sphere of it in water has no strong, clear peak between 0.5 and 5 eV, but rises to 36 μm² per μm³ by 5 eV. The sphere's plasmon needs ε₁ near −3.5 and a small ε₂."]}, "run_times": {"this_property": ["r²SCAN single point with independent-particle optics (12 atoms, 320 k-points, 160-point k-mesh for the optics, 207 bands, k·p interpolation between the k-points): 4.7 min on 4 vCPUs (AMD EPYC)."]}}